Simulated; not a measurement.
{"formula": "SrAl4O7", "space_group": "C2/c", "property": "Seebeck coefficient against doping and temperature", "of": {"carriers": "holes"}, "method": {"name": "Boltzmann equation at a constant relaxation time, on r²SCAN's bands with spin–orbit coupling", "program": "The DFT code and BoltzTraP2 26.3.1", "known_error": "In our only tests with gaps over 1 eV in r²SCAN, on three oxides and TiCoSb, whose gaps reach 2.2 eV, it fell short of all 14 measured coefficients, typically by a third."}, "notes": ["BoltzTraP2 interpolated the bands from 191 k-points that symmetry leaves distinct, and misses further points near the edges by about 1 meV.", "Each mass is that of one parabolic band with as many holes and the same conductivity or Seebeck coefficient.", "While one sign of carrier conducts, the coefficient depends on how the relaxation time changes with energy, and not on its length. The second set of values has scattering in proportion to the density of states, which in doped crystals missed measurements by more, nearly always falling short, and sometimes had the wrong sign.", "The highest power factor is sought among the dopings of 10¹⁷ to 10²¹ per cm³ that give the coefficient the carriers' own sign, and leave the Fermi level within 0.5 eV of the gap.", "Doping only moves the Fermi level in the static crystal's bands, which is crude at 10²¹ per cm³. Phonon drag and polarons are left out, and whether the crystal can be so doped or so heated isn't calculated.", "The remaining notes are on the crystal's structure and ground state.", "The gap in r²SCAN is typically 20 to 30% too narrow, by our tests."], "caution": "Some of these results are doubtful; see the notes after them.", "values": {"net_doping_per_cm3": [1e+18, 1e+19, 1e+20, 1e+21], "seebeck_coefficient_microvolt_per_K": {"300 K": [686, 488, 288, 74], "600 K": [717, 518, 319, 107], "900 K": [733, 535, 335, 125]}, "seebeck_coefficient_with_scattering_by_density_of_states_microvolt_per_K": {"300 K": [721, 523, 324, 107], "600 K": [754, 555, 355, 139], "900 K": [766, 568, 368, 154]}, "seebeck_coefficient_by_axis_microvolt_per_K": {"best conducting": {"300 K": [687, 488, 288, 74], "600 K": [717, 519, 319, 107], "900 K": [734, 535, 335, 125]}, "second": {"300 K": [614, 416, 216, 27], "600 K": [666, 468, 269, 83], "900 K": [711, 514, 317, 141]}, "third": {"300 K": [603, 404, 204, 2], "600 K": [645, 447, 247, 46], "900 K": [678, 483, 285, 103]}}, "conductivity_over_relaxation_time_1e18_per_ohm_m_s": {"300 K": [0.014, 0.14, 1.4, 13], "600 K": [0.013, 0.13, 1.3, 13], "900 K": [0.013, 0.13, 1.3, 12]}, "conductivity_over_relaxation_time_by_axis_1e18_per_ohm_m_s": {"best conducting": {"300 K": [0.041, 0.41, 4.0, 39], "600 K": [0.039, 0.39, 3.9, 38], "900 K": [0.038, 0.38, 3.8, 37]}, "second": {"300 K": [0.00017, 0.0017, 0.015, 0.066], "600 K": [9.7e-05, 0.00097, 0.0092, 0.061], "900 K": [7.9e-05, 0.00079, 0.0076, 0.062]}, "third": {"300 K": [0.00013, 0.0013, 0.012, 0.042], "600 K": [6.9e-05, 0.00069, 0.0065, 0.035], "900 K": [4.9e-05, 0.00049, 0.0047, 0.031]}}, "fermi_level_below_the_valence_band_top_eV": {"300 K": [-0.16, -0.1, -0.03, 0.06], "600 K": [-0.34, -0.22, -0.1, 0.06], "900 K": [-0.54, -0.36, -0.18, 0.06]}, "conductivity_mass_in_electron_masses": {"300 K": [2.1, 2.1, 2.1, 2.1], "600 K": [2.1, 2.1, 2.1, 2.2], "900 K": [2.2, 2.2, 2.2, 2.3]}, "seebeck_mass_in_electron_masses": {"300 K": [4.5, 4.4, 4.3, 2.6], "600 K": [2.8, 2.8, 2.7, 2.0], "900 K": [2.1, 2.1, 2.1, 1.6]}, "highest_power_factor_over_relaxation_time_1e10_W_per_m_K2_s": {"300 K": 15, "600 K": 20, "900 K": 23}, "doping_at_that_power_factor_per_cm3": {"300 K": 3e+20, "600 K": 4e+20, "900 K": 5e+20}, "seebeck_coefficient_at_that_power_factor_microvolt_per_K": {"300 K": 188, "600 K": 188, "900 K": 191}, "gap_of_these_bands_eV": 4.48}, "structure": {"cell": {"a": 13.058, "b": 9.03, "c": 5.549, "beta": 106.17}, "sites": [["Sr", "4e", 0, 0.1894, 0.25], ["Al", "8f", 0.1214, 0.4402, 0.7654], ["Al", "8f", 0.1686, 0.0867, 0.7941], ["O", "4e", 0, 0.4749, 0.25], ["O", "8f", 0.119, 0.0377, 0.045], ["O", "8f", 0.1249, 0.259, 0.6704], ["O", "8f", 0.1903, 0.445, 0.097]], "relaxed_in": "r²SCAN", "starting_structure": "a measured one from the Crystallography Open Database"}, "ground_state": {"method": "r²SCAN", "program": "dft", "energy_above_hull_meV_per_atom": 12, "magnetic_order": "none"}, "notes_on_the_results": {"notes": ["The bands have a gap of 4.48 eV, against a gap of 4.48 eV without spin–orbit coupling.", "Within 0.3 eV of their top, the valence bands have maxima at Γ (one valley).", "The values without an axis are for grains of all orientations side by side. In so low a symmetry the axes are the conductivity's principal ones, which are found anew at each doping and temperature. It can conduct under 5% as well along the second and along the third as it does at best, so the coefficient there is of little use."]}, "run_times": {"this_property": ["r²SCAN+SOC single point with band energies, 3 runs (24 atoms, 32 k-points): from 73 s (bands at 36 k-points) to 3.3 min (bands at 145 k-points) on 16 vCPUs, summing to 6.0 min.", "BoltzTraP2, band interpolation and Boltzmann transport (24 atoms, 9 bands, 191 irreducible k-points): 4 s on 4 vCPUs (AMD EPYC).", "BoltzTraP2, band interpolation and search for valleys (24 atoms, 9 bands, 191 irreducible k-points): 2 s on 4 vCPUs (AMD EPYC).", "Together these used 96 vCPU-minutes."]}}